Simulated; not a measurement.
{"film": "amorphous In–Ga oxide (In:Ga = 2:1)", "defect": "an oxygen vacancy", "method": "Plane-wave PAW DFT in VASP 6.6.1, with the potentials In_d, Ga_d_GW, Zn, O and H, at 450 eV, in a periodic amorphous cell of about 72 metal atoms, made self-consistent at the one k-point (¼, ¼, ¼). Each run begins with a rough one in PBEsol, which in a charged cell gives a BRMIX warning, as it starts from neutral atoms. Every run is a single point at a structure that r²SCAN relaxed in our DFT code, in a cell that a learned potential had quenched. A defect's structure is a minimum from a search about one site. It needn't be the lowest there, nor its charge the stable one. The cell has one defect for about 100 O, and a uniform background cancels any charge. Its O are matched to the perfect film's by the least movement, which also names any vacant site, and a distance from the defect is from the nearest of that site and its H. The O K edge is the absorption of X-rays by one O's 1s electron, in the dipole approximation, as the mean of three polarisations. The cell is made self-consistent, without spin, with a whole 1s electron or half of one taken from that O and from the cell, in the meta-GGA r²SCAN or LAK. With that density held, the empty levels are found at four special k-points. A line's energy is its level, plus the cost in total energy of the whole hole in the same functional, plus one constant for each method, which puts crystalline ZnO's highest peak at 537.6 eV, the median of seven published spectra, which span 1.1 eV. Lines are Gaussians, 1 eV wide at half height, and there are no vibrations or excitations of a second electron. Everything is for 528 to 548 eV. The edge is where the cross-section first reaches 0.25 Mb, the mean energy is weighted by it, and a peak is a maximum that stands out by 3% of the highest. An initial-state shift is the depth of r²SCAN's 1s level with no hole, less the mean in the perfect cell. For that, the levels of the half of the atoms that lie furthest from the defect are aligned with the perfect cell's. The O is the hydroxyl's, or at a vacancy the one within 4 Å whose level the vacancy changes most, up or down. It's compared with the O at the same site of the perfect film. A film's spectrum would be the mean over all its O. In, Ga and Zn count as bonded to O within 2.65, 2.35 and 2.5 Å, and to H within 2.45, 2.2 and 2.25, and H to O within 1.3.", "film's_making": "The film is modelled by 8 cubic, periodic and stoichiometric cells of 180 atoms, with no surface and no hydrogen of their own. A learned potential cooled each from a melt, at 10 K/ps from 1,900 to 700 K, at no pressure. r²SCAN relaxed the cells to zero pressure, though a cube keeps a shear stress of about 1 GPa, and aged them: it put a vacancy (neutral, and +2) or a proton at each O, or a hydride beside each metal atom, relaxed, undid that and relaxed again, and kept any form that was over 0.04 eV lower with no O–O or metal–metal bond. A wider search can still find lower ones. A sputtered or ALD film isn't made so, and its structure may differ.", "known_errors": "At three sites in r²SCAN with a whole hole, a 3×3×3 mesh in place of the four k-points changed the cross-section by 1% on average, and moved the edge and peaks by at most 0.1 eV, though a faint peak can come or go. No larger cell was tried, and no second code has repeated a spectrum.", "lab_check": "Six measured peaks of crystalline β-Ga₂O₃, In₂O₃ and Mg(OH)₂ were compared with our nearest ones. On the scale that we had fixed beforehand, from the highest peaks of ZnO and MgO, r²SCAN's with a whole hole were 1.0 eV off on average, or 30% of the peaks' spacing, which misses our bar of 15%. That matched different peaks of MgO, so after seeing the spectra we set the scale here on ZnO alone. On it the miss is 0.5 eV (15%) with a whole hole in either functional, which is no fresh test. Half a hole does as well on the oxides, but gives no separate first peak in the hydroxide. The heights weren't checked, and we found no measured spectrum of a film like these or of a defect.", "series": "O K edges: oxygen vacancies in amorphous In–Ga oxide (In:Ga = 2:1)", "cell": {"name": "cell 6, site 78", "atoms_with_no_defect": "In48 Ga24 O108", "side_Å": 13.28, "film's_density_g/cm³": 6.44}, "charge": "0", "metals_about_the_vacant_site_in_the_perfect_film": "In4", "atoms_within_4_Å_of_the_defect_or_described_below,_by_their_numbers_in_this_cell,_xyz_in_Å": "the vacant site: 0.00 0.00 0.00; In 15: 1.48 1.01 -0.19; In 9: -1.18 1.69 -0.26; In 13: -1.19 -0.94 1.70; O 133: 0.41 -2.04 0.98; O 130: 1.82 -0.44 -1.70; In 24: 1.00 -2.33 -0.99; O 100: -2.38 0.82 1.58; O 115: 0.07 0.42 3.04; O 112: 2.67 0.58 1.49; O 131: -2.83 0.77 -1.31; O 153: -0.28 2.53 -2.16; O 79: -1.82 -2.16 -2.06; O 108: -0.75 3.18 1.42; O 166: -2.67 -2.19 0.95; O 97: 1.95 3.10 -0.13; Ga 49: 1.78 1.11 3.01; Ga 50: -2.63 -0.53 -2.60; In 12: 0.36 1.19 -3.65; Ga 57: 2.03 -2.76 1.93; O 159: -1.32 0.02 -3.74", "about_this_form": ["In r²SCAN this form's highest filled level lies 0.3 to 0.7 eV under the conduction edge. ", "The perfect film here is a lower form of the cell, to which the search for this defect led."], "O": "atom 97", "is": "the most changed O within 4 Å", "neighbours_(and_how_many_O_each_metal_has)": "In at 2.12 Å (6 O), In at 2.15 Å (3 O), In at 2.19 Å (6 O)", "from_the_defect_Å": 3.67, "in_the_perfect_film": "In at 2.04 Å (4 O), In at 2.14 Å (6 O), In at 2.22 Å (6 O)", "moved_from_there_Å": 0.04, "initial-state_shift_in_r²SCAN_eV": -0.03, "of_which_the_change_from_the_perfect_film_eV": -0.37, "absorption_in_the_perfect_film": {"cross-section_in_Mb_at_every_0.5_eV_from_528_eV": {"r²SCAN, whole hole": "0.00 0.00 0.00 0.00 0.03 0.13 0.29 0.57 0.85 1.02 0.97 0.80 0.63 0.48 0.44 0.45 0.45 0.46 0.49 0.57 0.65 0.70 0.73 0.68 0.59 0.57 0.50 0.41 0.36 0.36 0.37 0.39 0.41 0.43 0.41 0.36 0.32 0.34 0.35 0.34 0.33", "r²SCAN, half a hole": "0.00 0.00 0.00 0.01 0.05 0.14 0.32 0.54 0.89 1.24 1.18 0.94 0.74 0.64 0.59 0.52 0.48 0.50 0.56 0.65 0.75 0.87 0.90 0.81 0.76 0.70 0.58 0.48 0.44 0.43 0.44 0.47 0.51 0.51 0.45 0.40 0.40 0.40 0.38 0.37 0.37", "LAK, whole hole": "0.00 0.00 0.00 0.01 0.05 0.16 0.32 0.60 0.85 0.98 0.92 0.78 0.63 0.46 0.41 0.43 0.43 0.43 0.47 0.56 0.64 0.68 0.71 0.65 0.56 0.54 0.48 0.39 0.35 0.37 0.38 0.40 0.41 0.42 0.39 0.35 0.32 0.34 0.35 0.34 0.33"}, "peaks_in_eV_(and_Mb)": {"r²SCAN, whole hole": "532.6 (1.03), 539.0 (0.73), 544.5 (0.43)", "r²SCAN, half a hole": "532.6 (1.26), 538.8 (0.91), 544.2 (0.51)", "LAK, whole hole": "532.6 (0.98), 539.0 (0.71), 544.3 (0.42)"}, "edge_eV": {"r²SCAN, whole hole": 530.9, "r²SCAN, half a hole": 530.83, "LAK, whole hole": 530.83}, "mean_energy_eV": {"r²SCAN, whole hole": 538.22, "r²SCAN, half a hole": 538.25, "LAK, whole hole": 538.2}}, "absorption_with_the_defect": {"cross-section_in_Mb_at_every_0.5_eV_from_528_eV": {"r²SCAN, whole hole": "0.00 0.00 0.00 0.00 0.03 0.11 0.27 0.59 0.84 0.91 0.87 0.68 0.56 0.55 0.52 0.52 0.51 0.55 0.65 0.72 0.72 0.72 0.67 0.55 0.52 0.52 0.44 0.37 0.34 0.34 0.37 0.41 0.43 0.43 0.38 0.35 0.34 0.32 0.29 0.28 0.30", "r²SCAN, half a hole": "0.00 0.00 0.01 0.03 0.09 0.17 0.39 0.67 0.91 1.04 0.90 0.75 0.74 0.70 0.62 0.59 0.58 0.65 0.74 0.80 0.87 0.91 0.80 0.72 0.71 0.63 0.52 0.44 0.40 0.41 0.46 0.50 0.51 0.47 0.43 0.42 0.39 0.34 0.31 0.32 0.34", "LAK, whole hole": "0.00 0.00 0.00 0.01 0.04 0.12 0.31 0.64 0.85 0.90 0.83 0.65 0.54 0.51 0.50 0.49 0.48 0.53 0.63 0.70 0.70 0.70 0.64 0.53 0.50 0.50 0.44 0.36 0.33 0.34 0.37 0.41 0.42 0.41 0.37 0.34 0.34 0.32 0.29 0.28 0.30"}, "peaks_in_eV_(and_Mb)": {"r²SCAN, whole hole": "532.6 (0.92), 537.6 (0.73), 544.1 (0.44)", "r²SCAN, half a hole": "532.5 (1.04), 538.4 (0.92), 543.9 (0.51)", "LAK, whole hole": "532.5 (0.90), 537.7 (0.71), 543.8 (0.42)"}, "edge_eV": {"r²SCAN, whole hole": 530.96, "r²SCAN, half a hole": 530.72, "LAK, whole hole": 530.89}, "mean_energy_eV": {"r²SCAN, whole hole": 538.16, "r²SCAN, half a hole": 538.11, "LAK, whole hole": 538.13}}, "change_from_the_perfect_film_eV": {"edge": {"r²SCAN, whole hole": 0.06, "r²SCAN, half a hole": -0.11, "LAK, whole hole": 0.06}, "mean energy": {"r²SCAN, whole hole": -0.06, "r²SCAN, half a hole": -0.14, "LAK, whole hole": -0.07}}, "run_times": ["r²SCAN ground state, with core levels and field gradients, in VASP, 2 runs (179 to 180 atoms): 432 to 879 s each on 16 vCPUs (AMD EPYC).", "r²SCAN single point with a core hole, and its absorption at that density, in VASP, 2 runs (179 to 180 atoms): 2,128 to 2,273 s each on 16 vCPUs (AMD EPYC, Intel Xeon).", "r²SCAN single point with half a core hole, and its absorption at that density, in VASP, 2 runs (179 to 180 atoms): 1,656 to 3,636 s each on 16 vCPUs (AMD EPYC, Intel Xeon).", "LAK single point with a core hole, and its absorption at that density, in VASP, 2 runs (179 to 180 atoms): 2,106 to 2,168 s each on 16 vCPUs (AMD EPYC).", "LAK ground state, with core levels and field gradients, in VASP, 2 runs (179 to 180 atoms): 750 to 1,456 s each on 16 vCPUs (AMD EPYC)."]}